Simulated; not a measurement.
{"formula": "FrLiZnTe2", "space_group": "I-4m2", "property": "refractive index and optical absorption", "method": {"name": "r²SCAN with spin–orbit coupling, by independent particles, with the shift that would give HSE06's gap without the coupling, and without excitons, local fields or phonons", "program": "dft", "known_error": "In our tests it missed 15 measured gaps of compounds of Tl, Pb or Bi by 0.4 eV on average, mostly too low, and eight refractive indices were 4% too high."}, "notes": ["Each transition is smeared by 0.1 eV, which limits how well an onset is placed.", "The onsets share the error of HSE06's gap. In our tests on 150 semiconductors to which it gave 1 to 4 eV, HSE06 missed the measured gap by 0.3 eV on average, and was up to about 1 eV too narrow in ionic ones.", "The remaining notes are on the crystal's structure and ground state.", "Nearly all the compounds of Fr from which the hull is built are copies of like elements' compounds, so a missing competing phase is likelier than usual.", "The gap in r²SCAN+rVV10 is typically 20 to 30% too narrow, by our tests.", "With spin–orbit coupling a gap in r²SCAN+rVV10 is usually too narrow, so it needn't be nearer the real one than the gap without."], "caution": "Some of these results are doubtful; see the notes after them.", "values": {"refractive_index_at_long_wavelengths": 2.41, "electronic_permittivity": 5.83, "refractive_index_at_589_nm": 2.68, "refractive_index_at_589_nm_by_polarisation": {"across c": 2.71, "along c": 2.62}, "birefringence_at_long_wavelengths": 0.058, "birefringence_at_589_nm": 0.086, "abbe_number": null, "onset_of_direct_absorption_at_1_per_μm_eV": 2.11, "onset_above_band_gap_eV": 0.11, "onset_of_direct_absorption_at_10_per_μm_eV": 3.02, "direct_absorption_at_589_nm_per_μm": 0.94, "efficiency_of_an_ideal_solar_cell_0.5_μm_thick_by_direct_absorption_percent": 19.1}, "structure": {"cell": {"a": 4.474, "c": 15.743}, "sites": [["Fr", "2a", 0, 0, 0], ["Li", "2c", 0, 0.5, 0.25], ["Zn", "2d", 0, 0.5, 0.75], ["Te", "4e", 0, 0, 0.3489]], "relaxed_in": "r²SCAN+rVV10", "starting_structure": "a guess, made by putting other elements into another crystal's structure, with its cell estimated from like compounds, by learned potentials and a fit to DFT's volumes"}, "ground_state": {"method": "r²SCAN+rVV10", "program": "dft", "energy_above_hull_meV_per_atom": 0, "magnetic_order": "none"}, "notes_on_the_results": {"notes": ["Every transition is moved up by 0.36 eV, which without the coupling would make the least direct gap 2.29 eV, as in HSE06. The coupling narrows r²SCAN's least direct gap by 0.29 eV, to 1.64 eV, which the shift makes 2.01 eV. It narrows r²SCAN's band gap by 0.29 eV, and the same change turns the 2.29 eV in HSE06 into 2.01 eV.", "The polarisations' onsets lie close together: their spread, from where one reaches 1 per μm to where all do, is 0.04 eV.", "Up to 9 eV, the mean ε₂, smoothed by 0.1 eV, has a peak of 9.9 at 5.7 eV.", "Light of 589 nm lies above the direct gap, so the index there is the real part of a complex one, which we haven't tested and which can change fast with the wavelength. The mean index rises by 0.1560 from 656 to 486 nm, for an Abbe number of 10.8, which doesn't count, since the crystal absorbs at or near those wavelengths.", "Sunlight (AM1.5G) offers 14.4 mA/cm² above the band gap of 2.01 eV, of which a film 500 nm thick on a mirror, with no reflection at its front, absorbs 12.2. With only the radiative loss of a perfect absorber with that gap, a film's efficiency would be 19.1%.", "Without the coupling, by the same functional and shift, absorption would reach 1 per μm at 2.38 eV, which is 0.09 eV above its band gap of 2.29 eV; the spread between polarisations would be 0.10 eV; the index at 589 nm would be 2.61; a film's efficiency would be 14.4%."]}, "run_times": {"this_property": ["r²SCAN single point, 2 runs (5 atoms): 8 s (75 k-points) and 15 s (243 k-points) on 4 vCPUs (Intel Xeon).", "r²SCAN single point with band energies, 2 runs (5 atoms, 75 k-points): 9 s (bands at 3 k-points) and 18 s (bands at 54 k-points) on 4 vCPUs (Intel Xeon).", "HSE06 single point with band energies (5 atoms, 75 k-points, bands at 3 k-points): 15 s on 16 vCPUs (Intel Xeon).", "r²SCAN+SOC single point with band energies (5 atoms, 75 k-points, with a search for the band edges over many further k-points): 32 s on 16 vCPUs (Intel Xeon).", "r²SCAN+SOC single point with independent-particle optics (5 atoms, 147 k-points, 18,375-point k-mesh for the optics, 56 empty bands): 13 min on 32 vCPUs (AMD EPYC).", "r²SCAN single point with independent-particle optics (5 atoms, 147 k-points, 18,375-point k-mesh for the optics, 28 empty bands): 5.1 min on 16 vCPUs (Intel Xeon).", "r²SCAN single point with independent-particle optics (5 atoms, 100 k-points, 28 empty bands, k·p interpolation between the k-points): 85 s on 4 vCPUs (Intel Xeon).", "Together these used 8.7 vCPU-hours."]}}